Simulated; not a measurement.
{"formula": "ZrCu4Ge2", "space_group": "P4_2/mnm", "property": "optical response and colour of a metal", "method": {"name": "r²SCAN", "program": "dft", "known_error": "In our tests on 21 metals, its reflectance near 633 nm missed the measured one by 4 percentage points in the median, but by 19 to 28 in copper, TiN and AuAl₂, and in an earlier test by 38 in VN."}, "notes": ["The spectrum is that of independent particles, without local fields or spin–orbit coupling. The free electrons' damping isn't calculated, but taken as 0.1 eV. The transitions between bands are smeared by 0.1 eV, and their lifetimes, which would smooth peaks and dips, are left out.", "A reflectance is a flat surface's at normal incidence, and the colour is that of its mirror reflection in daylight. They and ε are means over polarisations. The film is free-standing and has that mean ε, and the sunlight is AM1.5G. The sphere is far smaller than the wavelength, and a value for a range is a mean over photon energy.", "r²SCAN puts the filled d bands of Cu too high, so any transitions from them begin too low, in a true metal by some tenths of an eV.", "The lowest plasmon is taken as the first energy at which ε₁ rises through zero with an ε₂ under 2, or under 5 if that zero is sharp. The strongest peak of energy loss can lie far higher. Over 8 eV ε₁ often grazes zero, so the plasmon can be many eV wide, and another zero could have counted. Its energy hasn't been tested against measurement."], "structure": {"cell": {"a": 7.137, "c": 3.892}, "sites": [["Zr", "2a", 0, 0, 0], ["Cu", "8i", 0.1499, 0.5961, 0], ["Ge", "4f", 0.2882, 0.2882, 0]], "relaxed_in": "r²SCAN", "starting_structure": "a guess, made by putting other elements into another crystal's structure, and relaxing or resizing it with learned potentials"}, "values": {"unscreened_plasma_energy_of_free_electrons_eV": 4.01, "least_unscreened_plasma_energy_over_polarisations_eV": 3.92, "polarisation_of_plasmon_and_onset": "none, as they are those of the mean ε", "lowest_plasmon_eV": 16.87, "interband_onset_eV": null, "reflectance_percent": {"450 nm": 48, "550 nm": 49, "633 nm": 50, "650 nm": 51}, "permittivity_at_633_nm": {"ε1": 1.7, "ε2": 18}, "interband_ε2": {"0.5 eV": 67, "0.75 eV": 40, "1 eV": 35, "1.25 eV": 28, "1.5 eV": 18, "2 eV": 17, "3 eV": 16, "5 eV": 9.4}, "colour_CIELAB": {"L*": 75, "a*": 1, "b*": 1, "C*": 2}, "sunlight_absorbed_by_an_opaque_piece_percent": 43, "daylight_through_a_10_nm_film_percent": 27, "width_of_hyperbolic_range_eV": 0.0, "absorption_of_a_small_sphere_in_water_um2_per_um3": {"400 to 700 nm": 14, "700 to 1350 nm": 6.2}, "mean_interband_ε2_from_800_to_2500_nm": 35}, "ground_state": {"method": "r²SCAN", "program": "dft", "energy_above_hull_meV_per_atom": 10, "magnetic_order": "none"}, "notes_on_the_results": {"notes": ["The free electrons' plasma energy is 4.01 eV (3.9 across c and 4.2 along c). The mean ε₁ first rises through zero at 1.61 eV, but with an ε₂ of 19 that is too damped to count as a plasmon. The lowest zero that is sharp, or has little loss, is the plasmon at 16.87 eV.", "The mean ε₂ of the transitions between bands is already over 1 at 0.3 eV, the lowest energy that is looked at, so no onset is given. A clear window, in which it stays under 1 just above the plasmon, is looked for only where the plasmon lies under 5 eV.", "At 633 nm, by axis, ε is 2.6 + 18i across c and −0.16 + 17i along c.", "The absorption of a small sphere of it in water has no strong, clear peak between 0.5 and 5 eV, but rises to 54 μm² per μm³ by 5 eV. The sphere's plasmon needs ε₁ near −3.5 and a small ε₂.", "From 3.48 eV to 4.22 eV, ε₁ is negative for one polarisation and positive for another, and that is the widest of several such stretches. But to count as hyperbolic it has to be larger in size than ε₂ in both, and no such range is 0.05 eV wide. Within that stretch it comes nearest at 3.68 eV, where ε is −1.1 + 12i across c and 1.2 + 12i along c."]}, "run_times": {"this_property": ["r²SCAN single point with independent-particle optics (14 atoms, 300 k-points, 150-point k-mesh for the optics, 189 bands, k·p interpolation between the k-points): 2.5 min on 4 vCPUs (Intel Xeon)."]}}